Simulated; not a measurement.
{"formula": "YIr2", "space_group": "Fd-3m", "property": "relaxed structure and ground state", "method": {"name": "rVV10", "program": "VASP 6.6.1", "in_general": "The crystal is relaxed with density functional theory in VASP, a plane-wave PAW code, using rVV10, a nonlocal van der Waals functional, with spin. DFT starts from a learned potential's guess (PET-MAD or PET-OMat) where that lies near the starting structure, and from the starting structure too where the guess goes far. A few collinear magnetic orders are tried wherever a moment survives, and the relaxation keeps the starting symmetry unless such an order lowers it. All this is at 0 K, for perfectly ordered crystals, without zero-point energy, spin–orbit coupling or a Hubbard U. VASP gives the energies, forces and stresses, and our own optimiser moves the atoms and the cell, with the stress corrected for the finite cutoff."}, "structure": {"origin_choice": 2, "cell": {"a": 7.652}, "sites": [["Y", "8a", 0.125, 0.125, 0.125], ["Ir", "16d", 0.5, 0.5, 0.5]], "relaxed_in": "rVV10", "starting_structure": "a measured one from the Crystallography Open Database", "before_relaxation": {"space_group": "Fd-3m", "origin_choice": 2, "cell": {"a": 7.5}, "sites": [["Y", "8a", 0.125, 0.125, 0.125], ["Ir", "16d", 0.5, 0.5, 0.5]]}}, "values": {"volume_Å3_per_atom": 18.67, "density_g_per_cm3": 14.04, "formation_energy_eV_per_atom": -0.807, "band_gap_eV": 0.0, "magnetic_order": "none"}, "measured": ["Measured at an unlisted temperature: a = 7.500 Å (Compton and Matthias, Acta Crystallographica 12, 651, 1959; COD 2310885). The relaxed volume is 6.2% larger."], "notes_on_the_results": {"notes": ["Relaxed YIr₂: space group Fd-3m, 6 atoms in the primitive cell, 18.67 Å³ per atom, 14.04 g/cm³", "Neighbours: Y has 12 Ir at 3.17 Å and 4 Y at 3.31 Å. Ir has 6 Ir at 2.71 Å and 6 Y at 3.17 Å [icosahedron].", "Formation energy: −0.807 eV per atom, from hcp Y (space group P6_3/mmc) and fcc Ir (space group Fm-3m).", "Magnetism: no moments. No lower state came from starting with parallel or opposed spins.", "Band gap (rVV10): none, so it is a metal. The density of states at the Fermi level, averaged over about 0.1 eV, is 0.57 per eV per atom."]}, "run_times": {"this_calculation": ["VASP, rVV10 single point, 9 runs (6 atoms): from 32 s (432 k-points) to 5.1 min (6×6×6 k-mesh, spin-polarised, light settings) on 16 vCPUs, summing to 16 min.", "The learned potential PET-OMat, finite-difference Hessian to precondition DFT's relaxation (6 atoms): 12 s on 4 vCPUs (AMD EPYC).", "VASP, rVV10 relaxation (6 atoms, 6×6×6 k-mesh, 3 steps): 74 s on 16 vCPUs (Intel Xeon).", "VASP, rVV10 single point with band energies (6 atoms, 432 k-points, bands at 45 k-points): 42 s on 16 vCPUs (AMD EPYC).", "Together these used 4.9 vCPU-hours."]}}